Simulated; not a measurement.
{"formula": "ScNiCuIn", "space_group": "F-43m", "property": "orbital make-up of the electronic states", "method": {"name": "r²SCAN, with Löwdin's projections of the states", "program": "our DFT code", "known_error": "In our tests on 61 crystals, our DFT code and VASP agreed within 0.05 eV on a centre and 1 point on a share nine times in ten, but another choice of orbitals often changes a share by 10 to 60% of itself, and typically moves a centre by 0.1 eV, or by 0.3 for an early metal's d and 0.7 for a metal's p."}, "notes": ["Our DFT code projects the states on free atoms' orbitals, made orthogonal by Löwdin's method, and our own script averages over energy, so counts and shares are approximate.", "A shell's centre is the mean energy of the middle 80% of its filled states, over all its element's atoms, and its marks are the means around their 10% and 90% points. Its count includes its share of the bonds, so a formally empty shell has one too.", "Energies are from the Fermi level, and states are counted down to −12 eV, or −17 for Sc 3d, In 5s and In 5p. A shell may have gaps between its marks, so its centre is a mean and needn't be a level. Weight in a distant band can pull a mark far out, and the centre too.", "Densities of states are of both spins, and are converged to about 5%, except beside narrow peaks and in dips. Those at the Fermi level are averaged over about 0.1 eV, so beside a steep edge they take in its tail.", "The rest of the states lies in shells that aren't named, such as most elements' outer s, or in no orbital, as between the atoms. Most metals' empty p shells aren't projected on, so their neighbours' counts and shares take in part of that weight.", "The d shell of Sc is wide enough to take in part of the neighbours' states, so its weight in the filled states and at the Fermi level can be too high.", "These states are calculated without spin–orbit coupling, which would split In 5p."], "structure": {"cell": {"a": 6.294}, "sites": [["Sc", "4a", 0, 0, 0], ["Ni", "4c", 0.25, 0.25, 0.25], ["Cu", "4d", 0.75, 0.75, 0.75], ["In", "4b", 0.5, 0.5, 0.5]], "relaxed_in": "r²SCAN", "starting_structure": "a calculated one from the Open Quantum Materials Database"}, "values": {"filled_shells": {"Sc 3d": {"electrons_per_atom": 2.0, "centre_eV": -2.19, "lower_mark_eV": -5.2, "upper_mark_eV": -0.3}, "Ni 3d": {"electrons_per_atom": 8.9, "centre_eV": -1.68, "lower_mark_eV": -2.7, "upper_mark_eV": -0.9}, "Cu 3d": {"electrons_per_atom": 9.7, "centre_eV": -3.42, "lower_mark_eV": -4.0, "upper_mark_eV": -2.5}, "In 5s": {"electrons_per_atom": 1.2, "centre_eV": -6.51, "lower_mark_eV": -8.3, "upper_mark_eV": -2.6}, "In 5p": {"electrons_per_atom": 2.9, "centre_eV": -3.0, "lower_mark_eV": -5.5, "upper_mark_eV": -0.6}}, "states_at_the_fermi_level_per_eV_per_atom": 0.57, "mean_states_per_eV_per_atom_in_ranges_from_the_fermi_level": {"−1.5 to 0 eV": 0.76, "−0.3 to 0 eV": 0.55, "0 to 0.3 eV": 0.57, "0 to 1.5 eV": 0.36}, "shares_at_the_fermi_level_percent": {"Sc 3d": 35, "Ni 3d": 27, "In 5p": 20, "Cu 3d": 6, "In 5s": 1, "the rest": 10}, "states_at_the_fermi_level_per_eV_per_atom_of_its_element": {"Sc 3d": 0.81, "Ni 3d": 0.62, "Cu 3d": 0.14, "In 5s": 0.026, "In 5p": 0.46}}, "ground_state": {"method": "r²SCAN", "program": "our DFT code", "energy_above_hull_meV_per_atom": 37, "magnetic_order": "none"}, "notes_on_the_results": {"notes": ["Within 1.5 eV of the Fermi level the density of states, per eV and atom and averaged over about 0.1 eV, is highest (2.93) at the lower end of that range. Within 1.5 eV of the Fermi level it is lowest (0.21) at +0.90 eV."]}, "run_times": {"this_property": ["Our DFT code, r²SCAN single point with density of states (4 atoms, 10×10×10 k-mesh, 18×18×18 k-mesh for the density of states): 22 s on 4 vCPUs (AMD EPYC)."]}}